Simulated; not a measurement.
{"formula": "TaW7", "space_group": "P4/mmm", "property": "dilute substitutional solute", "of": {"solute": "Ba"}, "method": {"name": "r²SCAN supercell, relaxed in a fixed cell and corrected for its strain", "program": "dft", "known_error": "In pure non-magnetic metals, plain r²SCAN missed 22 measured heats of solution by 0.13 eV on average and up to 0.5, 32 changes of volume by 0.6 Å³ and up to 3.8, with transition metals' the worst, and 18 bindings with a vacancy by 0.07 eV and up to 0.2, and all three heats at saturation were 0.3 to 0.7 eV too high; no compound was checked."}, "notes": ["One atom of Ba took the place of one of Ta or W in a supercell of 64 atoms that repeats every 11.0 Å, and the atoms were relaxed in the fixed cell. Each of five unlike sites was calculated.", "An element's sites are numbered in the order in which the structure lists them.", "The values leave out spin–orbit coupling."], "values": {"replaces": "Ta", "heat_of_solution_from_its_element_eV": 7.23, "chemical_potential_of_the_replaced_atom_for_that_heat_from_its_element_eV": -0.45, "heat_of_solution_at_saturation_eV": 7.23, "change_of_volume_Å3_per_solute_atom": 6.0}, "structure": {"cell": {"a": 4.498, "c": 6.374}, "sites": [["Ta", "1a", 0, 0, 0], ["W", "1b", 0, 0, 0.5], ["W", "1c", 0.5, 0.5, 0], ["W", "1d", 0.5, 0.5, 0.5], ["W", "4i", 0, 0.5, 0.2524]], "relaxed_in": "r²SCAN", "starting_structure": "a calculated one from the Open Quantum Materials Database"}, "ground_state": {"method": "r²SCAN", "program": "dft", "energy_above_hull_meV_per_atom": 2, "magnetic_order": "none"}, "notes_on_the_results": {"notes": ["Its heat of solution on Ta is 7.23 eV, counted from bcc Ba (space group Im-3m). That is for the growth of the host that favours the solute most, with a chemical potential, counted from the element at 0 K, of −0.45 eV for Ta, in equilibrium with elemental W and solid TaW₅ from Alexandria. The heat would be 7.26 eV on W3, 7.40 eV on W2, 7.41 eV on W4 and 7.55 eV on W1, in the growth that favours each. None of the compounds of Ba that were calculated would form first in that growth, so the heat at saturation is the same. The higher the heat at saturation, the less dissolves.", "With the Ba on Ta, relaxing moves the nearest atoms: 14 W by 0.05 Å outwards on average. The Ba stays on the site, and as nearest neighbours has 14 W at 2.80 to 3.26 Å. By the cell's stress and the host's bulk modulus, each atom of Ba would swell the crystal by 6.0 Å³, or 37% of a mean atom's volume. For the fixed cell's strain, 0.02 eV has been taken off its energy there. This state has no moments, and no run started with one on the solute.", "On W3 the Ba would change the volume by +7.7 Å³, and has 14 W at 2.80 to 3.26 Å. On W2 it would change the volume by +8.0 Å³, and has 10 W at 2.83 to 3.26 Å and 4 Ta at 3.22 Å. On W4 it would change the volume by +7.9 Å³, and has 2 Ta at 2.78 Å and 12 W at 2.81 to 3.26 Å. On W1 it would change the volume by +7.9 Å³, and has 12 W at 2.80 to 3.25 Å and 2 Ta at 3.23 Å.", "No site between the atoms was calculated. Each cell was relaxed again after the Ba had been pushed 0.3 Å off its place, so that no symmetry could hold it. That gained no more than 0.02 eV. A lower form may still have been missed. Zero-point motion and the entropy of vibrations are left out."]}, "run_times": {"this_property": ["Choice of a supercell: 4 s on 16 vCPUs (AMD EPYC).", "r²SCAN single point (8 atoms, 1,536 k-points): 15 s on 4 vCPUs (AMD EPYC 9R45).", "r²SCAN single point, 2 runs (8 atoms, 1,536 k-points): 27 to 29 s each on 4 vCPUs.", "r²SCAN single point, 10 runs (64 atoms): from 39 s (3×3×3 k-mesh, spin-polarised) to 3.0 min (192 k-points) on 16 vCPUs, summing to 13 min.", "r²SCAN relaxation in a fixed cell, 15 runs (64 atoms, 3×3×3 k-mesh): from 27 s (4 steps) to 2.5 min (6 steps) on 16 vCPUs (AMD EPYC), summing to 19 min.", "Together these used 8.4 vCPU-hours.", "Its runs, timed or not, include those on the perfect crystal, but not any shared ones behind its elements' energies and its competing phases."]}}